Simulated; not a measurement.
{"material": "amorphous In₄₆Ga₃₇Sn₁₇ oxide", "nominal_atomic_percent": {"Ga": 14.31, "In": 17.79, "O": 61.32, "Sn": 6.58}, "how_its_cells_were_made": "The learned potential PET-MAD-S 1.6 cooled 6 melts of about 100 atoms (starting temperature 3100 to 3400 K) at 68 to 75 K/ps, with its pressure corrected to DFT's, to 45% of their starting temperature, and then to 300 K in a few ps. VASP, in r²SCAN+rVV10 without spin, then relaxed each glass's atoms and volume at 0 K. Springs kept the hot anions from pairing. So fast a quench leaves more disorder than a real glass has, and the composition may really crystallise or unmix.", "cell": "Number 4 of 6. One cell's values scatter about the glass's.", "atoms_in_the_cell": {"Ga": 14, "In": 18, "O": 60, "Sn": 6}, "structure": {"method": "A learned potential's quench, last relaxed in r²SCAN+rVV10 by our DFT code.", "cubic_cell_side_angstrom": 10.786, "positions_angstrom": {"Ga": [[5.18, 3.44, 7.32], [1.51, 4.49, 5.11], [7.81, 9.66, 3.19], [10.5, 3.14, 9.86], [3.75, 10.35, 2.26], [6.46, 10.6, 0.47], [6.43, 9.1, 8.47], [6.68, 0.62, 6.38], [1.61, 9.64, 5.62], [2.07, 7.2, 3.45], [5.74, 4.19, 2.23], [10.11, 6.06, 6.1], [1.34, 0.48, 10.17], [5.49, 9.18, 5.08]], "In": [[7.83, 6.7, 0.94], [8.99, 4.4, 3.31], [9.34, 1.18, 1.52], [1.74, 5.6, 8.59], [0.59, 9.51, 2.25], [5.59, 6.01, 9.05], [5.24, 7.7, 2.16], [9.28, 6.47, 8.89], [3.96, 2.54, 10.21], [7.15, 2.31, 9.51], [8.86, 9.13, 6.46], [3.28, 8.48, 10.42], [1.84, 2.25, 7.29], [3.85, 6.77, 6.28], [9.2, 9.55, 10.03], [8.76, 3.13, 6.69], [3.88, 2.08, 4.58], [3.24, 5.41, 0.67]], "O": [[2.67, 4.15, 9.77], [2.38, 1.55, 0.46], [5.57, 7.28, 5.14], [9.22, 2.3, 3.34], [6.68, 2.29, 7.3], [2.08, 3.16, 4.01], [5.49, 3.78, 9.14], [7.33, 9.54, 4.96], [1.75, 8.97, 3.96], [2.05, 9.87, 9.21], [10.7, 10.48, 0.4], [7.14, 9.1, 10.22], [2.41, 0.48, 6.14], [1.82, 6.83, 10.51], [10.67, 5.01, 9.83], [4.73, 6.89, 0.04], [5.56, 5.18, 6.81], [0.72, 0.95, 2.99], [6.7, 7.43, 7.69], [3.64, 6.49, 8.27], [8.2, 1.34, 5.37], [10.63, 2.64, 0.85], [4.67, 9.27, 9.01], [3.45, 1.26, 2.77], [9.41, 8.52, 8.31], [7.35, 3.25, 2.05], [5.23, 10.09, 6.66], [8.78, 7.24, 5.45], [0.27, 6.67, 7.49], [5.43, 3.35, 3.86], [7.51, 5.84, 9.89], [0.54, 7.35, 2.4], [9.33, 5.41, 1.64], [7.59, 10.39, 7.67], [7.13, 0.42, 2.34], [1.49, 4.62, 1.71], [3.5, 1.4, 8.45], [10.57, 10.11, 5.71], [0.64, 1.77, 9.0], [4.33, 3.73, 1.2], [7.31, 8.33, 2.13], [8.94, 2.97, 8.84], [10.65, 2.3, 6.05], [6.36, 5.9, 2.26], [2.83, 8.68, 6.61], [4.54, 9.23, 3.57], [9.67, 7.51, 0.05], [10.58, 5.05, 4.65], [5.66, 1.29, 10.46], [5.69, 0.94, 4.79], [2.35, 6.16, 4.97], [4.97, 9.65, 1.04], [7.76, 4.36, 4.99], [2.42, 9.5, 1.3], [8.7, 5.26, 7.18], [1.4, 4.26, 6.94], [9.53, 10.26, 3.08], [8.21, 0.67, 10.63], [3.71, 3.07, 6.36], [3.45, 6.69, 2.4]], "Sn": [[10.21, 1.02, 4.6], [1.69, 2.55, 2.08], [7.0, 2.03, 3.68], [0.25, 6.09, 0.85], [7.11, 6.14, 6.0], [3.48, 10.29, 7.76]]}}, "density": {"method": "The volume that VASP's r²SCAN+rVV10 gave after the learned potential's quench.", "known_error": "It was 4% from the measured density (root mean square) in 45 oxide glasses and dense films.", "g_per_cm3": 6.24}, "thermal_conductivity": {"method": "Calculated by the harmonic theory of Allen and Feldman, in r²SCAN+rVV10 without spin, by our plane-wave PAW DFT code. That relaxed the cell's atoms again at its volume, to 0.003 eV/Å, and found its force constants by perturbation theory, at 500 eV and Γ. They were interpolated to 4×4×4 wavevectors, with the long-ranged forces of the Born charges. A mode's diffusivity sums its couplings to the others by the heat flux, and we gave that sum's delta function a Gaussian's standard deviation of 1.1 meV, which is four spacings of the lower half of the modes. The modes have Bose–Einstein statistics, and the structure is frozen at every temperature. Anharmonicity, the long free paths of sound waves, any electrons' heat and a film's interfaces are left out.", "known_error": "It usually reads low, and it failed its check on films. For about 55 bulk oxide glasses at room temperature, it gave a median 0.8 of the measured value, and 0.65 to 1.1 for eight in ten. About a quarter of those were measured as diffusivities, which we multiplied by our own heat capacities. For 19 oxide and nitride films the median was 0.8 too, but that range was 0.5 to 1.6, and it predicted the changes between one laboratory's films no better than assuming none. In–Zn and In–Ga–Zn oxides read 0.45 to 0.75, and no oxide of Hf or Zr could be checked. Other temperatures are nearly unchecked, and the cold values can be much lower still, as Si₃N₄'s was at 100 K.", "at_300_k_w_per_m_k": 0.779, "along_x_y_and_z_at_300_k_w_per_m_k": [0.82, 0.786, 0.732], "by_temperature_w_per_m_k": {"100 K": 0.441, "150 K": 0.579, "200 K": 0.672, "250 K": 0.735, "300 K": 0.779, "400 K": 0.833, "500 K": 0.862, "600 K": 0.88}}, "dielectric_response": {"method": "Perturbation theory in r²SCAN+rVV10 by our DFT code, on a shifted 2×2×2 mesh, with the ions' part from the harmonic modes at Γ. One soft mode can dominate that part in a cell.", "known_error": "These weren't themselves checked against measurements. In 356 oxide cells both constants were a median 2% above those of a method in VASP, whose static constant erred by about 25% against measured oxides. That one was 1.6 to 1.8 times too high for five of nine films with much La or Zr, and only 0.4 to 0.6 of the four highest measured constants, those of Nb₂O₅, SrTa₂O₆, LaLuO₃ and a bismuth borate.", "electronic_dielectric_constant": 4.1, "static_dielectric_constant": 13.1, "mean_born_charges_e": {"Ga": 2.91, "In": 3.27, "O": -2.07, "Sn": 4.06}}, "run_times": ["r²SCAN+rVV10 relaxation, perturbation theory with a field and Allen–Feldman sums in our DFT code (98 atoms): 594 s on 16 vCPUs (AMD EPYC)."]}